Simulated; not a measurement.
{"formula": "Cu3POSe3", "space_group": "Cm", "property": "point defect", "of": {"defect": "F on Se's site", "site": ["Se", "2a", 0.9981, 0, 0.364]}, "method": {"name": "r²SCAN supercell at one k-point, searched from several starting structures in PBEsol, relaxed in VASP, given its energies by single points in our DFT code, corrected for its size, and set against HSE06's band edges", "program": "VASP 6.6.1 for the supercells' structures, with our DFT code for their energies, our DFT code for the band edges and the permittivity, and pydefect 0.10.1 for the correction", "known_error": "Twenty donors' levels were 0.15 eV from measured ones on average, but the seven deeper than 0.1 eV were 0.4 off and the worst 1.4; formation energies were 0.5 eV off for Schottky and Frenkel pairs, nearly all in halides, and a like calculation of neutral oxygen vacancies was 0.8 eV off. All those tests but the oxygen vacancies' had VASP's energies for the supercells, and not our DFT code's. The cells weren't relaxed again in our DFT code, which would usually change the energies only slightly."}, "notes": ["Only the nearest neighbours are listed, so longer bonds may be left out.", "The remaining notes are on the crystal's structure and ground state.", "r²SCAN binds monovalent Cu in oxides too weakly against divalent Cu and the metal, by about 0.1 eV for each Cu atom in our test against measurement. So it makes Cu₂O unstable against CuO and Cu, though the real one is stable.", "r²SCAN puts Cu's and Ag's filled d levels too high, so such a compound's gap is typically 0.6 to 1.1 eV too narrow, and can close."], "caution": "Some of these results are doubtful; see the notes after them.", "values": {"host_band_gap_eV": 1.27, "stable_charges": [1, -1], "transition_levels": [{"charges": "+1/-1", "above_valence_band_eV": 0.41, "below_conduction_band_eV": 0.86}], "formation_energy_with_fermi_level_at_valence_band_top_eV": {"+1": 1.29, "-1": 2.1}, "formation_energy_with_fermi_level_in_mid_gap_eV": 1.46, "growth_for_these_energies": {"favours_the_defect": "most", "chemical_potentials_from_elements_at_0_K_eV": {"F": -3.39, "Se": -0.25}, "in_equilibrium_with": ["the phases into which the crystal would decompose, in its place", "solid CuP₂ from the Materials Project", "solid CuSe from our own calculations", "solid P₂O₅ from the Materials Project", "solid Cu₃PSe₄ from the Materials Project", "solid P₂O₃F₄ from the Materials Project"]}}, "structure": {"cell": {"a": 8.215, "b": 7.454, "c": 6.353, "beta": 129.07}, "sites": [["Cu", "2a", 0, 0, 0], ["Cu", "4b", 0.1694, 0.282, 0.5932], ["P", "2a", 0.6441, 0, 0.1264], ["O", "2a", 0.5835, 0, 0.31], ["Se", "2a", 0.9981, 0, 0.364], ["Se", "4b", 0.0346, 0.264, 0.8372]], "relaxed_in": "r²SCAN", "starting_structure": "a calculated one from the Open Quantum Materials Database"}, "ground_state": {"method": "r²SCAN", "program": "our DFT code", "energy_above_hull_meV_per_atom": 122, "magnetic_order": "none"}, "notes_on_the_results": {"notes": ["Charges from +1 to −1 were calculated, in a supercell of 48 atoms whose images lie 9.9 Å apart. There, at one mean-value k-point, away from Γ, VASP relaxed 13 defect structures with PBEsol, and then, with r²SCAN, the best at each charge that the defect held. A relaxation stops, often at its first step in the second functional, once it is predicted to gain under 4 meV more in the first or 8 meV in the second, and that gain is counted. One that runs out of steps may have up to 50 meV left. The size correction (after Kumagai and Oba) uses a static permittivity of 9.6 to 15.2 by axis. Of two sites it is on the one that is lowest at a charge of +1, by 0.24 eV in PBEsol. Its other charges were started only there, and on another site its levels may differ.", "Aligned by the mean electrostatic potential, HSE06's valence-band top lies 0.58 eV below r²SCAN's, and its conduction-band bottom 0.20 eV above r²SCAN's, whose gap is 0.49 eV with the supercell's settings. Unless it is said below, a deep level stays put while those edges move, so its depth changes by that edge's shift.", "The formation energies and levels are from single points in our DFT code with r²SCAN, at the same k-point, on the structures that VASP relaxed: the perfect cell's and the defect's at charges of +1 and −1. The elements' energies are our DFT code's too, as the chemical potentials are. The structures, the spins and the orbitals that decide which states count are VASP's. So are r²SCAN's own gap and band edges above.", "The level (+1/−1) takes more than one electron at once (negative U), and there the charge 0 lies 0.34 eV higher by a hydrogen-like estimate.", "At a charge of +1, it has 1 P at 1.59 Å, where Se had 1 P at 2.28 Å and 3 Cu at 2.32 to 2.44 Å (of which 3 Cu are now 3.24 to 3.39 Å away), and lies 0.8 Å off the site. At a charge of −1, it has 3 Cu at 1.98 to 2.20 Å, where Se had 1 P at 2.28 Å and 3 Cu at 2.32 to 2.44 Å (of which 1 P is now 3.83 Å away), and lies 0.4 Å off the site, and one P atom has moved 1.3 Å away from the defect's site.", "These energies put the crystal 122 meV per atom above its competing phases of other formulas, so it is taken as level with them, which narrows the chemical potentials' range or fixes them.", "F₂ and O₂ are taken as no richer than at 1000 K and 1 bar, and all else is at 0 K. No growth is in equilibrium with so unstable a crystal. Its own atoms' chemical potentials are on average 0.12 eV higher than those that are used, and one element's may be many times that, which would shift the formation energies, but not the levels."]}, "run_times": {"this_property": ["Our DFT code, r²SCAN single point, 4 runs: from 7 s (8 atoms, 60 k-points) to 45 s (48 atoms, 1 k-point, charged cell) on 4 vCPUs (Intel Xeon), summing to 2.2 min.", "Our DFT code, HSE06 single point with band energies (8 atoms, 5×5×5 k-mesh, bands at 2 k-points): 2.2 min on 16 vCPUs (AMD EPYC).", "Our DFT code, r²SCAN single point with band energies (8 atoms, 128 k-points, bands at 4 k-points): 18 s on 4 vCPUs (Intel Xeon 6975P-C).", "Our DFT code, r²SCAN DFPT Γ-point phonons, permittivity and Born charges with their ground state (8 atoms, 252 k-points, further k-points of its own for the field's response): 2.5 min on 16 vCPUs (AMD EPYC).", "pydefect, finite-size charge corrections, 12 runs: 2 to 3 s each on 4 vCPUs (AMD EPYC), summing to 34 s.", "Its runs, timed or not, include those on the perfect crystal, and any on an element, but not those behind its hull of competing phases."]}}